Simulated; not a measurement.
{"material": "amorphous Al₅₅Y₄₀Zr₅ oxide", "nominal_atomic_percent": {"Al": 21.78, "O": 60.4, "Y": 15.84, "Zr": 1.98}, "how_its_cells_were_made": "The learned potential PET-MAD-S 1.6 cooled 6 melts of about 101 atoms (starting temperature 3400 to 3900 K) at 74 to 85 K/ps, with its pressure corrected to DFT's, to 45% of their starting temperature, and then to 300 K in a few ps. VASP, in r²SCAN+rVV10 without spin, then relaxed each glass's atoms and volume at 0 K. Springs kept the hot anions from pairing. So fast a quench leaves more disorder than a real glass has, and the composition may really crystallise or unmix.", "cell": "Number 3 of 6. One cell's values scatter about the glass's.", "atoms_in_the_cell": {"Al": 22, "O": 61, "Y": 16, "Zr": 2}, "structure": {"method": "A learned potential's quench, last relaxed in r²SCAN+rVV10 by our DFT code.", "cubic_cell_side_angstrom": 10.818, "positions_angstrom": {"Al": [[9.84, 7.88, 4.48], [10.75, 0.64, 1.46], [10.02, 3.03, 10.23], [10.52, 1.06, 4.57], [0.73, 8.58, 10.52], [9.58, 9.06, 1.68], [2.44, 5.78, 9.79], [7.21, 2.68, 5.25], [2.07, 6.83, 6.72], [2.11, 1.3, 6.18], [7.25, 1.57, 10.22], [4.3, 10.19, 2.7], [4.88, 1.03, 5.27], [2.21, 2.67, 8.79], [8.71, 2.32, 2.26], [1.62, 9.07, 3.27], [2.46, 0.34, 0.2], [7.97, 5.71, 0.06], [4.88, 4.65, 2.96], [6.35, 9.75, 0.58], [5.94, 1.73, 2.38], [8.0, 5.02, 3.38]], "O": [[5.33, 8.5, 10.72], [7.1, 10.65, 10.06], [8.92, 8.77, 3.31], [2.54, 2.82, 6.99], [3.96, 5.8, 2.04], [5.03, 8.5, 2.61], [9.77, 10.7, 5.59], [4.89, 3.18, 1.93], [8.36, 7.01, 9.8], [7.31, 2.1, 1.11], [10.47, 7.69, 0.9], [9.36, 4.65, 10.56], [5.95, 10.51, 5.3], [10.55, 8.26, 9.02], [1.55, 10.05, 10.02], [2.18, 7.57, 10.46], [6.59, 7.93, 5.16], [4.41, 1.17, 3.51], [0.43, 9.91, 2.3], [1.0, 5.9, 5.66], [7.23, 2.12, 3.57], [0.44, 2.76, 9.02], [7.89, 4.3, 5.13], [9.8, 1.11, 3.0], [3.14, 9.63, 3.98], [5.95, 5.35, 7.34], [5.75, 0.07, 1.77], [3.04, 1.3, 9.63], [0.68, 8.33, 4.57], [9.26, 8.02, 6.14], [2.12, 7.61, 2.39], [8.65, 2.29, 9.36], [3.69, 4.18, 4.21], [2.12, 8.56, 6.96], [1.01, 5.2, 10.69], [5.98, 2.49, 9.44], [9.13, 6.26, 4.18], [5.47, 2.65, 5.73], [1.7, 6.06, 8.21], [3.57, 6.51, 5.8], [7.36, 8.41, 7.99], [7.84, 2.0, 6.72], [9.16, 10.33, 8.08], [10.42, 2.46, 5.64], [1.08, 4.44, 3.16], [6.61, 5.06, 10.06], [7.79, 8.84, 1.04], [3.12, 4.08, 9.3], [6.3, 5.47, 3.48], [4.15, 6.15, 10.25], [9.23, 3.91, 2.85], [8.11, 5.99, 1.77], [1.13, 0.43, 7.32], [4.62, 8.67, 7.77], [3.62, 0.41, 6.33], [9.85, 10.26, 0.33], [3.32, 10.0, 1.21], [9.13, 5.03, 7.44], [1.63, 1.38, 1.35], [1.52, 1.28, 4.49], [10.0, 2.2, 0.89]], "Y": [[5.72, 7.21, 8.96], [0.09, 9.29, 6.93], [2.46, 2.58, 3.01], [4.14, 4.34, 6.42], [4.85, 3.96, 10.6], [6.98, 7.71, 2.95], [3.07, 10.08, 8.29], [10.36, 6.01, 8.96], [2.39, 6.05, 3.86], [7.75, 9.8, 6.28], [9.87, 1.5, 7.55], [4.5, 8.71, 5.6], [10.61, 5.49, 1.58], [10.3, 4.48, 5.14], [7.68, 6.4, 6.26], [7.3, 3.72, 8.15]], "Zr": [[8.6, 9.08, 9.57], [3.73, 7.62, 1.01]]}}, "density": {"method": "The volume that VASP's r²SCAN+rVV10 gave after the learned potential's quench.", "known_error": "It was 4% from the measured density (root mean square) in 45 oxide glasses and dense films.", "g_per_cm3": 4.16}, "thermal_conductivity": {"method": "Calculated by the harmonic theory of Allen and Feldman, in r²SCAN+rVV10 without spin, by our plane-wave PAW DFT code. That relaxed the cell's atoms again at its volume, to 0.003 eV/Å, and found its force constants by perturbation theory, at 500 eV and Γ. They were interpolated to 4×4×4 wavevectors, with the long-ranged forces of the Born charges. A mode's diffusivity sums its couplings to the others by the heat flux, and we gave that sum's delta function a Gaussian's standard deviation of 1.3 meV, which is four spacings of the lower half of the modes. The modes have Bose–Einstein statistics, and the structure is frozen at every temperature. Anharmonicity, the long free paths of sound waves, any electrons' heat and a film's interfaces are left out.", "known_error": "It usually reads low, and it failed its check on films. For about 55 bulk oxide glasses at room temperature, it gave a median 0.8 of the measured value, and 0.65 to 1.1 for eight in ten. About a quarter of those were measured as diffusivities, which we multiplied by our own heat capacities. For 19 oxide and nitride films the median was 0.8 too, but that range was 0.5 to 1.6, and it predicted the changes between one laboratory's films no better than assuming none. In–Zn and In–Ga–Zn oxides read 0.45 to 0.75, and no oxide of Hf or Zr could be checked. Other temperatures are nearly unchecked, and the cold values can be much lower still, as Si₃N₄'s was at 100 K.", "at_300_k_w_per_m_k": 0.999, "along_x_y_and_z_at_300_k_w_per_m_k": [1.02, 0.978, 1.0], "by_temperature_w_per_m_k": {"100 K": 0.459, "150 K": 0.665, "200 K": 0.815, "250 K": 0.922, "300 K": 0.999, "400 K": 1.1, "500 K": 1.15, "600 K": 1.18}}, "dielectric_response": {"method": "Perturbation theory in r²SCAN+rVV10 by our DFT code, on a shifted 2×2×2 mesh, with the ions' part from the harmonic modes at Γ. One soft mode can dominate that part in a cell.", "known_error": "These weren't themselves checked against measurements. In 356 oxide cells both constants were a median 2% above those of a method in VASP, whose static constant erred by about 25% against measured oxides. That one was 1.6 to 1.8 times too high for five of nine films with much La or Zr, and only 0.4 to 0.6 of the four highest measured constants, those of Nb₂O₅, SrTa₂O₆, LaLuO₃ and a bismuth borate.", "electronic_dielectric_constant": 3.36, "static_dielectric_constant": 15.7, "mean_born_charges_e": {"Al": 2.74, "O": -2.1, "Y": 3.64, "Zr": 4.75}}, "run_times": ["r²SCAN+rVV10 relaxation, perturbation theory with a field and Allen–Feldman sums in our DFT code (101 atoms): 429 s on 16 vCPUs (AMD EPYC)."]}